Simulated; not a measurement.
{"formula": "Sr4AlSn8", "space_group": "Pmm2", "property": "plasma frequency and Fermi velocity", "method": {"name": "r²SCAN", "program": "The DFT code and BoltzTraP2 26.3.1", "known_error": "In our tests on 28 metals, its plasma frequencies missed the measured ones by 13% in the median and were mostly too high, most of all in the magnets Fe and FeSn, at 1.7 and 2.6 times the measured."}, "notes": ["BoltzTraP2 interpolated the bands from 1664 irreducible k-points. The sums over the Fermi surface are at 300 K, without spin–orbit coupling. The plasma frequency is Drude's, unscreened. All electrons are taken to have one mean free path λ, which isn't calculated. Correlations that make electrons heavier are left out."], "caution": "The crystal's structure or ground state is in some doubt; see the notes after the results.", "values": {"plasma_frequency_eV": 3.9, "rms_fermi_velocity_1e5_m_per_s": 6.06, "resistivity_times_mean_free_path_1e-16_ohm_m2": 21.5, "lowest_plasma_frequency_eV": 1.27, "highest_plasma_frequency_eV": 4.76, "resistivity_times_mean_free_path_along_best_axis_1e-16_ohm_m2": 14.7, "resistivity_times_mean_free_path_along_worst_axis_1e-16_ohm_m2": 133}, "structure": {"cell": {"a": 4.485, "b": 4.596, "c": 19.904}, "sites": [["Sr", "1a", 0, 0, 0], ["Sr", "1b", 0, 0.5, 0.497], ["Sr", "1c", 0.5, 0, 0.2128], ["Sr", "1d", 0.5, 0.5, 0.7082], ["Al", "1a", 0, 0, 0.7766], ["Sn", "1a", 0, 0, 0.3621], ["Sn", "1a", 0, 0, 0.6428], ["Sn", "1b", 0, 0.5, 0.15], ["Sn", "1b", 0, 0.5, 0.8609], ["Sn", "1c", 0.5, 0, 0.5557], ["Sn", "1c", 0.5, 0, 0.8602], ["Sn", "1d", 0.5, 0.5, 0.0615], ["Sn", "1d", 0.5, 0.5, 0.3491]], "relaxed_in": "r²SCAN", "starting_structure": "a calculated one from the Alexandria database"}, "ground_state": {"method": "r²SCAN", "program": "dft", "energy_above_hull_meV_per_atom": 123, "magnetic_order": "none"}, "notes_on_the_results": {"notes": ["The plasma frequency is 4.76 eV along a, 4.62 along b and 1.27 along c, with a root mean square of 3.90. On their own k-mesh, these sums have 0.50 states per eV and atom at the Fermi level.", "The resistivity times λ is 14.7 × 10⁻¹⁶ Ω m² along a, 15.7 along b and 133 along c, with a harmonic mean of 21.5.", "The remaining notes are on the crystal's structure and ground state.", "The crystal's relaxation moved far from the starting structure."]}, "run_times": {"this_property": ["r²SCAN single point with band energies, 9 runs (13 atoms, 140 k-points): from 16 s (bands at 45 k-points) to 2.1 min (bands at 1,664 k-points) on 16 vCPUs, summing to 9.5 min.", "BoltzTraP2, band interpolation and Boltzmann transport, 5 runs (13 atoms, 9 bands): from 3 s (45 irreducible k-points) to 20 s (1,664 irreducible k-points) on 4 vCPUs (AMD EPYC), summing to 36 s.", "Together these used 2.6 vCPU-hours."]}}